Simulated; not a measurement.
{"material": "amorphous SiO₂/largely crystalline HfO₂ with an oxide layer of 50% B and 50% In", "family": "dipole layers between amorphous silica and largely crystalline hafnia", "design": {"dopant": "B", "codopant": "In", "share": 50}, "added_cations_1e14_per_cm2": {"B": 3.63, "In": 3.63}, "method": "Learned potentials made this structure. NEP89 quenched the two films, and PET-MAD relaxed them, and then, with every mass set to 25 u, melted the middle of the stack at 5000 K, held it at 3200 K for 4.5 ps, cooled it to 1400 K in 9 ps and then to 100 K, and relaxed it. r²SCAN at 500 eV (PAW, Γ point, dipole correction) then relaxed it for up to 12 steps, towards 0.12 eV/Å. Atoms tagged 0 stayed where the potentials put them, and those tagged 2 moved as one body. The undoped stacks' and crystalline oxides' values were calculated beforehand in the DFT code, with the same PAW files. A threshold shift is the vacuum step of a blank, which is the same stack with a layer of HfO₂, less this stack's.", "check_against_measurements": "This method missed its check: for six elements, differences between mean shifts were 0.32 V off, where 0.25 was allowed and predicting no change gives 0.44. That supports a large change's direction, and not its size. The other quantities are unchecked. No measured shift was compared for B. No measured shift was compared for In.", "limits": "There is no silicon channel, gate metal or fixed charge, and the layer was put at the interface by hand. The potentials have no explicit long-range electrostatics. PET-MAD's energies favour large dipoles more than r²SCAN's do, so it probably exaggerates differences between layers. The slab's free faces can set its gap. The melt's height is fixed by an assumed volume for each oxide, which the added thickness mostly repeats.", "note": "This is one small glass. Its step scatters from glass to glass by 0.6 to 1.2 V, depending on the layer, so only the mean of many is a prediction. A state's shares are as the DFT code divides it among the atoms, and another division would give other shares.", "zero_of_the_shifts": "The blank only adds HfO₂ to HfO₂, which should shift nothing, yet its vacuum step lies 0.26 ± 0.05 V from that of the stack with no layer, for an unknown cause. So the zero of these shifts is unsure by about that much, and those from the blank were mostly more negative than the measured ones. This layer's mean shift is negative from the blank and positive from the stack with no layer, so the calculation doesn't show which way it moves a threshold.", "threshold_shift_of_all_cells_V": {"mean": -0.071, "standard_error": 0.074, "cells": 126, "mean_from_the_stack_with_no_layer": 0.189}, "r2SCAN": {"vacuum_step_hafnia_less_silica_eV": -1.593, "slab_gap_eV": 3.512, "highest_filled_state_shares": {"Si": 0.0, "O": 0.95, "Hf": 0.04, "In": 0.0, "B": 0.0}, "lowest_empty_state_shares": {"Si": 0.03, "O": 0.54, "Hf": 0.04, "In": 0.36, "B": 0.04}, "threshold_shift_V": -0.324, "largest_force_left_eV_per_angstrom": 0.034, "dopants": {"B": {"effective_coordination_number": 2.94, "oxygen_bond_angstrom": 1.372, "share_of_its_oxygens_on_Si": 0.2, "share_of_its_oxygens_on_Hf": 0.4}, "In": {"effective_coordination_number": 4.66, "oxygen_bond_angstrom": 2.101, "share_of_its_oxygens_on_Si": 0.29, "share_of_its_oxygens_on_Hf": 0.59}}, "Si_O_Si_bridges": 43, "oxygens_on_one_Si": 10, "O_O_bonds": 0}, "structure_from_the_learned_potentials": {"cell_angstrom": [10.5, 10.5, 29.0], "elements": "Si Si O O Si O Si O O O O O Si O O O Si O O O O Si O O Si O O O O O Si O O O O O O Si O O Si O O O Si O O O O O O Si O Si O O O Si O Si Si O Si Si Si Si Si O Si O Si O O O O Hf O Hf O O Hf O O Hf Hf Hf O Hf Hf O Hf O O O O O O O O Hf Hf O O O Hf Hf O Hf O O O O O Hf O O Hf Hf O O O Hf O O O O O Hf O O O Hf Hf O O O O Hf Hf Hf O O O O In O O O O O B B O In O B O O O In In O O B", "tags": "11101100101010010100111100111001100011101110011100100000011110100000011022212222111112112111122221212221221222112112221111211121112221221121212111111111111111111111", "positions_angstrom": [[0.286, 8.792, 10.715], [8.669, 4.839, 10.306], [9.88, 9.887, 11.499], [8.092, 8.083, 7.895], [0.158, 2.803, 9.283], [5.994, 6.811, 13.847], [3.524, 4.917, 7.921], [3.116, 3.634, 6.976], [1.385, 9.648, 9.832], [4.098, 6.416, 5.429], [3.464, 2.937, 11.339], [0.769, 2.7, 6.0], [0.799, 0.019, 14.565], [2.774, 8.664, 6.399], [2.64, 6.227, 7.562], [7.638, 1.392, 9.835], [5.498, 5.743, 6.061], [10.185, 4.195, 10.057], [1.29, 6.825, 5.473], [4.812, 10.078, 5.993], [1.201, 7.905, 11.739], [3.689, 4.568, 11.094], [9.694, 7.877, 9.961], [3.682, 0.359, 10.88], [6.309, 0.128, 6.187], [5.06, 5.32, 7.568], [4.099, 7.418, 15.493], [2.669, 5.773, 11.542], [3.565, 4.629, 9.487], [6.863, 2.955, 7.63], [2.055, 2.389, 6.956], [5.135, 2.033, 9.366], [1.606, 6.423, 14.258], [10.346, 6.828, 7.814], [1.585, 2.335, 8.514], [8.13, 5.674, 8.908], [0.453, 8.987, 14.226], [7.412, 2.154, 11.261], [5.89, 1.823, 11.797], [6.619, 6.899, 6.005], [10.033, 0.95, 11.868], [0.065, 1.732, 10.531], [3.43, 8.218, 10.426], [3.594, 10.123, 8.428], [2.75, 7.057, 6.168], [3.698, 7.849, 12.934], [5.014, 4.862, 11.963], [5.491, 9.381, 14.23], [6.418, 1.572, 5.428], [9.166, 7.465, 5.573], [8.574, 1.608, 12.266], [3.431, 10.082, 6.822], [10.021, 4.987, 6.063], [7.791, 7.989, 6.288], [2.642, 0.963, 6.458], [6.151, 4.342, 5.454], [6.517, 0.387, 7.772], [0.375, 7.42, 14.673], [9.385, 6.904, 14.488], [3.026, 9.712, 9.886], [4.506, 1.771, 10.85], [9.66, 3.036, 7.983], [2.751, 7.39, 11.689], [9.029, 7.041, 8.734], [10.364, 6.546, 6.203], [6.956, 3.012, 5.997], [6.589, 1.735, 8.658], [8.534, 3.008, 5.601], [9.867, 3.431, 6.408], [0.443, 0.96, 13.251], [4.8, 7.916, 14.113], [7.341, 9.453, 5.735], [5.976, 7.46, 23.566], [8.368, 9.208, 21.559], [3.168, 0.459, 23.514], [7.979, 2.183, 19.481], [5.647, 2.209, 21.755], [9.785, 0.456, 22.044], [5.975, 0.46, 23.566], [3.119, 9.21, 21.557], [0.286, 0.446, 18.279], [6.085, 3.995, 15.821], [9.504, 7.498, 19.923], [2.826, 2.291, 19.408], [0.175, 7.587, 18.193], [7.12, 9.208, 23.143], [4.142, 5.841, 17.75], [0.237, 3.946, 18.337], [4.534, 7.459, 22.039], [3.461, 4.426, 15.375], [2.834, 9.185, 19.434], [4.277, 0.688, 19.704], [1.437, 9.312, 17.961], [5.647, 5.708, 21.754], [3.118, 2.21, 21.557], [0.726, 0.456, 23.569], [3.118, 5.712, 21.557], [6.954, 0.406, 19.697], [8.416, 3.96, 23.518], [8.1, 5.764, 19.431], [1.872, 5.706, 23.144], [5.975, 3.96, 23.568], [0.396, 9.208, 21.756], [4.19, 9.212, 18.002], [7.121, 5.708, 23.144], [1.871, 2.207, 23.144], [6.746, 9.22, 17.818], [7.12, 2.208, 23.145], [0.726, 3.957, 23.572], [3.167, 3.959, 23.512], [4.671, 0.43, 15.853], [4.179, 7.408, 19.941], [8.368, 2.21, 21.56], [8.091, 9.166, 19.459], [1.718, 7.357, 19.482], [3.168, 7.46, 23.515], [9.784, 7.457, 22.044], [4.535, 3.96, 22.04], [1.766, 0.529, 19.73], [9.486, 3.862, 19.905], [9.291, 2.095, 17.904], [2.935, 5.685, 19.418], [0.396, 5.707, 21.758], [6.452, 2.143, 17.899], [10.452, 0.578, 15.865], [7.012, 7.468, 19.747], [0.395, 2.207, 21.759], [5.57, 0.288, 18.165], [4.285, 3.947, 19.759], [7.0, 0.359, 15.345], [0.728, 7.457, 23.569], [1.872, 9.206, 23.143], [9.784, 3.957, 22.045], [9.455, 9.227, 17.957], [8.417, 7.459, 23.519], [8.417, 0.458, 23.517], [9.521, 0.474, 19.907], [5.629, 4.106, 18.003], [4.535, 0.46, 22.041], [2.594, 6.199, 16.017], [5.646, 9.21, 21.753], [1.343, 2.236, 17.925], [8.368, 5.711, 21.559], [6.991, 3.979, 19.567], [5.504, 7.487, 18.191], [7.244, 4.367, 13.853], [3.837, 3.016, 17.362], [7.617, 3.7, 10.81], [1.66, 5.327, 17.65], [1.678, 3.988, 19.778], [7.319, 3.929, 15.169], [3.396, 0.806, 15.356], [8.466, 3.45, 15.67], [7.98, 6.23, 13.259], [6.758, 5.78, 17.837], [5.778, 10.386, 15.111], [0.814, 7.387, 16.275], [8.754, 5.929, 11.469], [9.619, 5.719, 18.05], [8.552, 1.473, 15.993], [5.148, 4.794, 13.984], [2.418, 10.467, 14.954], [3.165, 2.145, 15.238], [3.504, 3.182, 16.047]]}, "structure_after_r2SCAN": {"cell_angstrom": [10.5, 10.5, 29.0], "elements": "Si Si O O Si O Si O O O O O Si O O O Si O O O O Si O O Si O O O O O Si O O O O O O Si O O Si O O O Si O O O O O O Si O Si O O O Si O Si Si O Si Si Si Si Si O Si O Si O O O O Hf O Hf O O Hf O O Hf Hf Hf O Hf Hf O Hf O O O O O O O O Hf Hf O O O Hf Hf O Hf O O O O O Hf O O Hf Hf O O O Hf O O O O O Hf O O O Hf Hf O O O O Hf Hf Hf O O O O In O O O O O B B O In O B O O O In In O O B", "tags": "11101100101010010100111100111001100011101110011100100000011110100000011022212222111112112111122221212221221222112112221111211121112221221121212111111111111111111111", "positions_angstrom": [[0.259, 8.852, 10.679], [8.703, 4.846, 10.286], [9.846, 9.933, 11.473], [8.092, 8.083, 7.895], [0.166, 2.83, 9.259], [5.963, 6.974, 13.715], [3.524, 4.917, 7.921], [3.116, 3.634, 6.976], [1.37, 9.716, 9.825], [4.098, 6.416, 5.429], [3.462, 2.968, 11.35], [0.769, 2.7, 6.0], [0.777, 0.178, 14.438], [2.774, 8.664, 6.399], [2.64, 6.227, 7.562], [7.619, 1.398, 9.847], [5.498, 5.743, 6.061], [10.227, 4.229, 10.029], [1.29, 6.825, 5.473], [4.812, 10.078, 5.993], [1.16, 7.939, 11.688], [3.656, 4.592, 11.058], [9.677, 7.929, 9.932], [3.676, 0.384, 10.878], [6.309, 0.128, 6.187], [5.06, 5.32, 7.568], [4.1, 7.588, 15.413], [2.64, 5.79, 11.525], [3.501, 4.61, 9.468], [6.863, 2.955, 7.63], [2.055, 2.389, 6.956], [5.131, 2.048, 9.362], [1.528, 6.584, 14.083], [10.346, 6.828, 7.814], [1.585, 2.335, 8.514], [8.13, 5.674, 8.908], [0.412, 9.161, 14.076], [7.395, 2.188, 11.258], [5.873, 1.872, 11.799], [6.619, 6.899, 6.005], [10.0, 1.002, 11.811], [0.008, 1.756, 10.47], [3.392, 8.232, 10.378], [3.594, 10.123, 8.428], [2.75, 7.057, 6.168], [3.639, 7.903, 12.87], [5.027, 4.945, 11.817], [5.396, 9.55, 14.049], [6.418, 1.572, 5.428], [9.166, 7.465, 5.573], [8.55, 1.638, 12.267], [3.431, 10.082, 6.822], [10.021, 4.987, 6.063], [7.791, 7.989, 6.288], [2.642, 0.963, 6.458], [6.151, 4.342, 5.454], [6.517, 0.387, 7.772], [0.315, 7.596, 14.504], [9.307, 7.123, 14.36], [3.012, 9.743, 9.881], [4.498, 1.8, 10.845], [9.66, 3.036, 7.983], [2.701, 7.412, 11.636], [9.029, 7.041, 8.734], [10.364, 6.546, 6.203], [6.956, 3.012, 5.997], [6.589, 1.735, 8.658], [8.534, 3.008, 5.601], [9.867, 3.431, 6.408], [0.481, 1.106, 13.118], [4.766, 8.064, 14.006], [7.341, 9.453, 5.735], [5.757, 7.736, 23.311], [8.149, 9.485, 21.303], [2.949, 0.735, 23.258], [7.8, 2.44, 19.229], [5.428, 2.486, 21.5], [9.566, 0.732, 21.789], [5.756, 0.736, 23.311], [2.9, 9.487, 21.301], [0.112, 0.718, 18.06], [6.017, 4.194, 15.636], [9.295, 7.784, 19.665], [2.635, 2.551, 19.171], [-0.045, 7.89, 17.938], [6.901, 9.485, 22.888], [3.973, 6.065, 17.544], [0.058, 4.19, 18.079], [4.315, 7.736, 21.784], [3.384, 4.6, 15.168], [2.633, 9.427, 19.185], [4.086, 0.973, 19.474], [1.228, 9.572, 17.734], [5.428, 5.985, 21.499], [2.899, 2.487, 21.302], [0.507, 0.732, 23.314], [2.899, 5.989, 21.302], [6.753, 0.67, 19.456], [8.197, 4.236, 23.263], [7.917, 6.035, 19.163], [1.653, 5.983, 22.889], [5.756, 4.237, 23.312], [0.178, 9.484, 21.501], [3.98, 9.515, 17.759], [6.902, 5.985, 22.889], [1.652, 2.483, 22.889], [6.531, 9.513, 17.546], [6.902, 2.484, 22.889], [0.507, 4.234, 23.317], [2.948, 4.235, 23.257], [4.643, 0.69, 15.611], [3.973, 7.677, 19.672], [8.149, 2.487, 21.304], [7.873, 9.439, 19.2], [1.514, 7.578, 19.179], [2.949, 7.736, 23.26], [9.565, 7.733, 21.789], [4.316, 4.236, 21.785], [1.577, 0.786, 19.497], [9.283, 4.122, 19.638], [9.128, 2.315, 17.66], [2.732, 5.92, 19.186], [0.177, 5.983, 21.502], [6.312, 2.408, 17.668], [10.394, 0.777, 15.689], [6.806, 7.737, 19.454], [0.176, 2.484, 21.504], [5.372, 0.586, 17.934], [4.086, 4.21, 19.525], [6.957, 0.568, 15.009], [0.509, 7.733, 23.314], [1.654, 9.482, 22.888], [9.565, 4.233, 21.79], [9.236, 9.516, 17.69], [8.198, 7.736, 23.264], [8.198, 0.734, 23.262], [9.314, 0.743, 19.666], [5.469, 4.357, 17.783], [4.316, 0.737, 21.786], [2.512, 6.365, 15.84], [5.427, 9.486, 21.498], [1.179, 2.491, 17.686], [8.149, 5.988, 21.304], [6.802, 4.252, 19.332], [5.299, 7.763, 17.877], [7.197, 4.522, 13.68], [3.71, 3.186, 17.148], [7.646, 3.719, 10.792], [1.549, 5.434, 17.369], [1.463, 4.243, 19.559], [7.262, 4.116, 15.003], [3.337, 0.994, 15.155], [8.412, 3.658, 15.512], [7.939, 6.387, 13.132], [6.584, 6.038, 17.574], [5.726, 10.591, 14.87], [0.763, 7.577, 16.1], [8.818, 5.952, 11.428], [9.471, 5.991, 17.808], [8.477, 1.66, 15.732], [5.104, 4.968, 13.825], [2.391, 10.598, 14.823], [3.034, 2.315, 15.034], [3.378, 3.359, 15.832]]}, "run_times": ["melt and quench of 2 cells with the learned potential PET-MAD, 64 runs (164 atoms): 2,041 to 6,182 s each on 4 vCPUs (AMD EPYC, Intel Xeon).", "r²SCAN relaxation, 128 runs (164 atoms): 115 to 1,090 s each on 16 vCPUs (AMD EPYC, Intel Xeon).", "HSE06 single point, 4 runs (164 atoms): 442 to 849 s each on 16 vCPUs (AMD EPYC, Intel Xeon)."]}